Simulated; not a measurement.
{"formula": "Cs2La2PaSe6", "space_group": "C2/m", "property": "phonon spectrum", "method": {"name": "harmonic phonons by finite displacements in r²SCAN+rVV10", "program": "The DFT code for the forces and phonopy 4.13 for the interpolation, with our own scripts for the force constants and sums", "known_error": "In our tests of r²SCAN on magnetic insulators, mostly with a U, the highest optical frequency at Γ, without any longitudinal shift, was typically 1% from the measured one and at worst 35% (17 crystals), and the entropy, which lacks the spins' part, up to 22% too low (4)."}, "notes": ["The force constants are from frozen waves at 6 distinct wavevectors, on a superlattice that is at least 15 Å across.", "The LO–TO splitting is from Born charges and ε∞ found by perturbation theory with PBEsol+U, on the crystal as relaxed in PBEsol+U, with a U of 4 eV on Pa, so the longitudinal modes and the highest frequency are less sure than the rest.", "The optical frequencies at Γ are without the shift of the longitudinal modes.", "The sums over the modes are given whether or not the crystal survives to each temperature, and leave out anharmonicity, thermal expansion and the spins' part.", "An instability between the calculated wavevectors could be missed, as could a weak one to a uniform strain.", "The Debye temperature is that of a Debye spectrum with the same mean frequency, and can lie far from the usual one, which rests on the sound waves.", "The dispersion's lines are in the reciprocal axes of the conventional cell, and run from Γ up to the wave that doubles the primitive cell. A point with * is interpolated, which is least sure for the lowest branches, and can make a real mode imaginary. At ζ = 0 the longitudinal modes have their shift for that direction.", "Wavevectors q are in the reciprocal axes of the conventional cell. After ≡ comes the shortest equivalent one.", "The vibrations are calculated without spin–orbit coupling, which can shift them with such heavy atoms.", "The remaining notes are on the crystal's structure and ground state.", "Few compounds of Pa have been made, so a missing competing phase is likelier than usual.", "A partly filled 5f shell has several states in r²SCAN, and a calculation can end in one that is up to 0.1 eV per atom above the lowest, with another gap and another ranking of the magnetic orders.", "r²SCAN puts the filled 5f levels of protactinium too high and the empty ones too low, so the real gap may be much wider than r²SCAN's.", "With spin–orbit coupling a gap in r²SCAN+rVV10 is usually too narrow, so it needn't be nearer the real one than the gap without.", "r²SCAN+rVV10 can choose the wrong magnetic order, or give one to a crystal that really has none."], "caution": "The crystal's structure or ground state is in some doubt; see the notes after the results.", "structure": {"cell": {"a": 7.567, "b": 13.028, "c": 8.811, "beta": 106.94}, "sites": [["Cs", "4g", 0, 0.1705, 0], ["La", "4h", 0, 0.3339, 0.5], ["Pa", "2c", 0, 0, 0.5], ["Se", "4i", 0.2537, 0, 0.3126], ["Se", "8j", 0.2231, 0.1601, 0.6873]], "relaxed_in": "r²SCAN+rVV10", "starting_structure": "a calculated one from the Alexandria database"}, "values": {"has_imaginary_modes": false, "highest_frequency_cm-1": 199, "optical_frequencies_at_gamma_cm-1": [47, 48, 51, 52, 53, 60, 66, 82, 98, 99, 99, 100, 116, 117, 118, 121, 127, 130, 131, 131, 133, 136, 145, 147, 153, 154, 159, 160, 170, 176], "highest_longitudinal_frequency_at_gamma_cm-1": 199, "frequencies_at_zone_boundary_cm-1": {"q = (0, 0, 1/2)": [23, 23, 41, 42, 43, 51, 52, 54, 60, 66, 79, 98, 99, 100, 100, 116, 117, 117, 120, 127, 130, 131, 131, 134, 137, 145, 150, 153, 156, 158, 159, 171, 194], "q = (1, 0, 0) ≡ (0, 1, 0)": [27, 40, 43, 45, 46, 52, 54, 63, 65, 68, 73, 79, 82, 83, 105, 113, 119, 120, 124, 131, 131, 133, 135, 135, 138, 142, 148, 151, 160, 161, 174, 187, 189], "q = (1/2, 1/2, 0)": [27, 39, 42, 48, 53, 56, 57, 60, 63, 68, 71, 72, 83, 87, 104, 116, 118, 118, 125, 130, 131, 131, 135, 136, 138, 143, 145, 154, 160, 164, 175, 183, 188], "q = (1/2, 1/2, 1/2)": [29, 35, 40, 43, 51, 56, 58, 63, 66, 67, 69, 70, 82, 91, 105, 116, 118, 118, 126, 130, 131, 131, 135, 137, 138, 143, 145, 154, 163, 164, 174, 182, 184], "q = (1, 0, 1/2) ≡ (0, 1, 1/2)": [31, 34, 40, 53, 55, 56, 57, 61, 65, 66, 67, 67, 85, 88, 104, 114, 119, 120, 124, 130, 131, 133, 134, 136, 138, 141, 148, 160, 160, 163, 175, 177, 184]}, "dispersion_cm-1": {"(ζ, 0, 0)": {"ζ = 0": [0, 0, 0, 48, 48, 51, 52, 53, 60, 66, 83, 98, 99, 99, 100, 116, 117, 118, 121, 127, 130, 131, 133, 136, 145, 147, 153, 154, 158, 159, 170, 175, 198], "ζ = 1/2*": [36, 37, 41, 45, 49, 51, 56, 61, 67, 68, 71, 72, 82, 97, 98, 113, 116, 120, 126, 129, 130, 133, 136, 137, 143, 143, 147, 147, 155, 163, 177, 181, 193], "ζ = 1": [27, 40, 43, 45, 46, 52, 54, 63, 65, 68, 73, 79, 82, 83, 105, 113, 119, 120, 124, 131, 131, 133, 135, 135, 138, 142, 148, 151, 160, 161, 174, 187, 189]}, "(0, ζ, 0)": {"ζ = 0": [0, 0, 0, 47, 49, 51, 52, 53, 60, 66, 82, 98, 99, 99, 100, 116, 117, 118, 121, 127, 131, 131, 133, 137, 145, 147, 153, 154, 157, 160, 170, 176, 199], "ζ = 1/2*": [17, 28, 38, 44, 47, 51, 54, 55, 62, 66, 79, 81, 88, 98, 103, 115, 117, 118, 122, 130, 131, 131, 136, 137, 141, 147, 149, 150, 161, 168, 170, 175, 197], "ζ = 1": [27, 40, 43, 45, 46, 52, 54, 63, 65, 68, 73, 79, 82, 83, 105, 113, 119, 120, 124, 131, 131, 133, 135, 135, 138, 142, 148, 151, 160, 161, 174, 187, 189]}, "(0, 0, ζ)": {"ζ = 0": [0, 0, 0, 47, 48, 51, 52, 53, 60, 66, 95, 98, 99, 99, 100, 116, 117, 119, 121, 127, 130, 131, 131, 133, 137, 145, 147, 153, 154, 159, 160, 170, 194], "ζ = 1/4*": [15, 15, 28, 45, 45, 50, 52, 54, 60, 66, 89, 98, 99, 100, 100, 116, 117, 118, 121, 127, 130, 131, 131, 134, 137, 145, 148, 153, 155, 158, 159, 170, 194], "ζ = 1/2": [23, 23, 41, 42, 43, 51, 52, 54, 60, 66, 79, 98, 99, 100, 100, 116, 117, 117, 120, 127, 130, 131, 131, 134, 137, 145, 150, 153, 156, 158, 159, 171, 194]}}, "density_of_states": {"bin_width_cm-1": 10, "percent_of_modes": [0, 1, 2, 4, 8, 8, 9, 4, 3, 3, 3, 8, 7, 13, 9, 4, 5, 4, 3, 1]}, "mean_frequency_cm-1": 106, "mean_frequency_by_element_cm-1": {"Cs": 56, "La": 109, "Pa": 100, "Se": 123}, "debye_temperature_of_the_mean_frequency_K": 204, "widest_gap_cm-1": 7, "branch_groups": [{"branches": 15, "range_cm-1": [0, 105], "kinetic_energy_percent": {"Cs": 39, "Se": 29, "La": 19, "Pa": 12}}, {"branches": 18, "range_cm-1": [112, 199], "kinetic_energy_percent": {"Se": 76, "La": 17}}], "zero_point_energy_meV_per_atom": 19.8, "vibrational_free_energy_meV_per_atom": {"50 K": 18, "100 K": 11, "200 K": -19, "298 K": -60, "600 K": -231, "1000 K": -517}, "vibrational_entropy_J_per_K_mol_atoms": {"50 K": 8.4, "100 K": 20.0, "200 K": 35.4, "298 K": 45.0, "600 K": 62.2, "1000 K": 74.9}, "isochoric_heat_capacity_J_per_K_mol_atoms": {"50 K": 12.7, "100 K": 20.2, "200 K": 23.6, "298 K": 24.3, "600 K": 24.8, "1000 K": 24.9}, "isochoric_specific_heat_at_298_K_J_per_g_K": 0.214, "mean_on_site_force_constant_N_per_m": {"Cs": 27, "La": 116, "Pa": 176, "Se": 77}, "rms_displacement_along_one_axis_at_298_K_Å": {"Cs": 0.159, "La": 0.11, "Pa": 0.1, "Se": 0.115}, "rms_displacement_along_one_axis_at_0_K_Å": {"Cs": 0.051, "La": 0.039, "Pa": 0.032, "Se": 0.046}, "rms_displacement_by_axis_at_298_K_Å": {"Cs": {"a": 0.172, "b": 0.173, "c": 0.13}, "La": {"a": 0.095, "b": 0.096, "c": 0.131}, "Pa": {"a": 0.092, "b": 0.088, "c": 0.115}, "Se": {"a": 0.113, "b": 0.112, "c": 0.119}}}, "ground_state": {"method": "r²SCAN+rVV10", "program": "dft", "energy_above_hull_meV_per_atom": 23, "magnetic_order": "ferromagnetic", "kind_of_order_is_decided_in_this_method": false}, "notes_on_the_results": {"notes": ["The zone's boundary is listed only where a wave doubles the cell. The softest mode there has 45% of its kinetic energy on Se, 28% on Pa and 27% on La, and moves the atoms mostly along a.", "The forces are those of its calculated ferromagnetic order at 0 K.", "The remaining notes are on the crystal's structure and ground state.", "The ground state's moments on protactinium are the spins alone, without the orbital moments that spin–orbit coupling brings. The real moments on protactinium, and their order, may be quite different, or they may vanish.", "The magnetic order is undecided, since the lowest states are too close to rank with confidence. The spins lie 7.5 Å or more apart and hardly couple, so they would be paramagnetic at all but the lowest temperatures."]}, "run_times": {"this_property": ["r²SCAN+rVV10 single point, 90 runs (spin-polarised): from 87 s (11 atoms, 192 k-points) to 32 min (22 atoms, 96 k-points) on 16 vCPUs, summing to 24 h.", "PBEsol+U single point, 4 runs (11 atoms, spin-polarised): from 29 s (16 k-points, light settings) to 2.2 min (3×3×3 k-mesh) on 4 vCPUs (Intel Xeon), summing to 4.2 min.", "PBEsol+U search for the lowest filling of the orbitals, 2 runs (11 atoms, 8 k-points, spin-polarised, light settings): 33 s to 2.8 min each on 4 vCPUs (Intel Xeon).", "PBEsol+U relaxation, 2 runs (11 atoms, spin-polarised): 46 s (3×3×3 k-mesh, 7 steps) and 2.3 min (100 k-points, 2 steps) on 16 vCPUs.", "PBEsol+U single point with band energies, 2 runs (11 atoms, 100 k-points, spin-polarised): 37 s (bands at 35 k-points) and 65 s (bands at 78 k-points) on 16 vCPUs (Intel Xeon).", "PBEsol+U DFPT permittivity and Born charges with their ground state (11 atoms, 45 k-points, 144-point k-mesh for the field's response in a reduced basis, spin-polarised): 16 min on 16 vCPUs (Intel Xeon).", "phonopy, phonon spectrum and thermal properties from given force constants (11 atoms): 6 s on 4 vCPUs (Intel Xeon).", "phonopy, phonon density of states from given force constants (11 atoms): 2 s on 4 vCPUs (Intel Xeon).", "phonopy, phonon dispersion from given force constants (11 atoms): 1 s on 4 vCPUs (Intel Xeon).", "Together these used 382 vCPU-hours."]}}